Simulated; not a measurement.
{"formula": "ZnSnSb2", "space_group": "I-42d", "property": "point defect", "of": {"defect": "Eu on Zn's site"}, "method": {"name": "HSE06 supercell at one k-point, with the atoms held where r²SCAN+rVV10 left them after a search in PBEsol, and corrected for its size", "program": "VASP 6.6.1, with our DFT code for the band gap and the permittivities, and pydefect 0.10.1 for the correction", "known_error": "Levels of a 4f shell weren't checked against measurement, but in r²SCAN Eu's lay 1.1 and 2.9 eV nearer the valence band, in two crystals, than an empirical model of spectra puts them."}, "notes": ["Each charge's spin was set by Hund's rule.", "The remaining notes are on the crystal's structure and ground state.", "With spin–orbit coupling a gap in r²SCAN+rVV10 is usually too narrow, so it needn't be nearer the real one than the gap without."], "caution": "Some of these results are doubtful; see the notes after them.", "structure": {"cell": {"a": 6.277, "c": 12.607}, "sites": [["Zn", "4a", 0, 0, 0], ["Sn", "4b", 0, 0, 0.5], ["Sb", "8d", 0.2234, 0.25, 0.125]], "relaxed_in": "r²SCAN+rVV10", "starting_structure": "a calculated one from the Materials Project"}, "values": {"stable_charges": null, "transition_levels": null}, "ground_state": {"method": "r²SCAN+rVV10", "program": "our DFT code", "energy_above_hull_meV_per_atom": 0, "magnetic_order": "none"}, "notes_on_the_results": {"notes": ["Charges from +3 to −3 were calculated, in a supercell of 48 atoms whose images lie 11.8 Å apart. There, at one mean-value k-point, away from Γ, VASP relaxed 23 defect structures with PBEsol, and then, with r²SCAN+rVV10, the best at each charge that the defect held. A relaxation stops, often at its first step in the second functional, once it is predicted to gain under 4 meV more in the first or 8 meV in the second, and that gain is counted. One that runs out of steps may have up to 50 meV left. The size correction (after Kumagai and Oba) uses a static permittivity of 15.2 to 15.4 by axis, from our DFT code's perturbation theory with r²SCAN. That functional gives this crystal a direct gap of only 0.26 eV, so the permittivity is a rough one, from a coarse k-mesh that avoids the points of high symmetry.", "VASP then ran HSE06 on four of the defect's structures and on the perfect cell, with the atoms held. Those are the states that were stable in r²SCAN or might become so, and the hybrid hasn't tested any other charge. The valence-band top is the perfect cell's highest level, moved by r²SCAN's step from its k-point to the true top, and the gap of 0.6 eV is HSE06's by our DFT code. Spin–orbit coupling is left out, and may narrow that gap by up to a few tenths of an eV.", "Its levels in HSE06 aren't settled, since not every run finished soundly.", "Counting from the valence-band top, the study from r²SCAN+rVV10's energies, in the same gap, has no level in the gap.", "These further numbers aren't settled. By HSE06's own states, at −1 and −2, the charge is −1 throughout the gap. The energy of so spread an electron depends on the cell. At its one k-point, the perfect crystal's lowest empty level lies 0.55 eV above the conduction-band bottom, and the electron gains up to 0.09 eV by exchange with itself.", "The remaining notes are on the crystal's structure and ground state.", "In r²SCAN+rVV10, a gap as narrow as this crystal's is often half the real one, or less."]}, "run_times": {"this_property": ["Our DFT code, r²SCAN single point, 2 runs (8 atoms): 7 s (36 k-points) and 10 s (147 k-points) on 4 vCPUs (AMD EPYC).", "Our DFT code, r²SCAN single point with band energies, 5 runs (8 atoms): from 10 s (75 k-points, bands at 4 k-points) to 23 s (5×5×5 k-mesh, bands at 61 k-points) on 4 vCPUs (AMD EPYC), summing to 68 s.", "Our DFT code, HSE06 single point with band energies, 2 runs (8 atoms, 75 k-points, bands at 3 k-points): 73 s to 1.9 min each on 16 vCPUs (AMD EPYC).", "Our DFT code, r²SCAN DFPT permittivity and Born charges with their ground state (8 atoms, 32 k-points): 4.1 min on 4 vCPUs (AMD EPYC).", "Our DFT code, r²SCAN DFPT Γ-point phonons with their ground state (8 atoms, 32 k-points): 21 min on 4 vCPUs (AMD EPYC).", "pydefect, finite-size charge corrections, 26 runs: 1 to 3 s each on 4 vCPUs, summing to 52 s.", "Its runs, timed or not, include those on the perfect crystal, and the semilocal search for the defect's structures."]}}